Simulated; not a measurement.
{"formula": "CuHgH2F6", "space_group": "P2_1/c", "property": "band gap", "method": {"name": "HSE06, without phonons or spin–orbit coupling, but for the values that name the coupling", "program": "dft", "known_error": "In our tests on 44 magnetic insulators of 3d metals, HSE06 missed the measured gap, mostly an edge of absorption, by 0.7 eV on average, and was usually too wide."}, "notes": ["Excitations within a partly filled d shell can absorb light far below this gap.", "That is with the moments along c, and is only an estimate, since a magnet's band edges may be other states in the two methods.", "Coordinates of k are in the reciprocal axes of the conventional cell.", "The remaining notes are on the crystal's structure and ground state.", "r²SCAN can choose the wrong magnetic order, or give one to a crystal that really has none."], "caution": "The crystal's structure or ground state is in some doubt; see the notes after the results.", "values": {"band_gap_eV": 4.18, "gap_type": "indirect", "valence_top_at": "zone-boundary point k = (0.5, 0.5, −0.5)", "conduction_bottom_at": "Γ", "least_direct_gap_eV": 4.32, "least_direct_gap_at": "Γ", "band_gap_with_spin_orbit_eV": 4.16, "sizes_of_the_largest_moments_within_atomic_spheres_μB": {"Cu": 0.82}}, "structure": {"cell": {"a": 5.393, "b": 6.032, "c": 8.782, "beta": 121.93}, "sites": [["Cu", "2a", 0, 0, 0], ["Hg", "2d", 0.5, 0, 0.5], ["H", "4e", 0.0995, 0.1484, 0.7497], ["F", "4e", 0.0152, 0.659, 0.8893], ["F", "4e", 0.2289, 0.1431, 0.919], ["F", "4e", 0.3479, 0.559, 0.7256]], "relaxed_in": "r²SCAN", "starting_structure": "a calculated one from the Alexandria database"}, "ground_state": {"method": "r²SCAN", "program": "dft", "energy_above_hull_meV_per_atom": 41, "band_gap_eV": 1.55, "band_gap_with_spin_orbit_eV": 1.52, "magnetic_order": "antiferromagnetic", "kind_of_order_is_decided_in_this_method": false}, "notes_on_the_results": {"notes": ["The gap with spin–orbit coupling is HSE06's, less the 0.02 eV that the coupling takes from the gap in r²SCAN on this structure.", "The remaining notes are on the crystal's structure and ground state.", "The magnetic order is undecided, since the lowest states are too close to rank with confidence.", "The gap depends on the order: in r²SCAN and on the same k-points, another state, with a net moment of 1.0 μB per formula unit, has a gap that is 0.14 eV narrower."]}, "run_times": {"this_property": ["HSE06 single point with band energies (20 atoms, 36 k-points, bands at 9 k-points, spin-polarised): 94 s on 16 vCPUs (Intel Xeon)."]}}